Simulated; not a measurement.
{"formula": "TlSb3S5", "space_group": "P2_1/c", "property": "Mössbauer parameters", "of": {"nucleus": "121Sb"}, "method": {"name": "r²SCAN+rVV10", "program": "dft", "known_error": "In our tests its isomer shifts missed 16 measured ones by 0.5 mm/s on average, and its quadrupole couplings missed 83 measured ones of various elements, three of them Sb's, by 10% in the median."}, "notes": ["The parameters are for atoms at rest. Velocities are for the γ ray of 37.13 keV. The coupling is eQVzz, for the ground level's tabulated quadrupole moment Q of −543 mb (Stone, IAEA, INDC(NDS)-0833, 2021). A site's number counts its element's sites in the structure's order.", "The isomer shift is against InSb, from the density at the nucleus by a straight line that is fitted to the measured shifts of 16 sites. In our tests that line put InSb itself at +0.47 mm/s, and not at zero. How well it ranks similar crystals hasn't been tested.", "Spin–orbit coupling is left out, which can move the gradients at and beside Tl and Sb. In our tests it moved some heavy elements' by next to nothing, and Bi's in Bi₂Se₃ by over half.", "The remaining notes are on the crystal's structure and ground state.", "The gap in r²SCAN+rVV10 is typically 20 to 30% too narrow, by our tests."], "values": {"sites": {"Sb1": {"isomer_shift_mm_per_s": -5.17, "quadrupole_coupling_mm_per_s": 10.72, "Vzz_1e21_V_per_m2": -24.5, "asymmetry": 0.31, "Vzz_axis": "at 27° to its shortest bond (to S)"}, "Sb2": {"isomer_shift_mm_per_s": -4.63, "quadrupole_coupling_mm_per_s": 10.58, "Vzz_1e21_V_per_m2": -24.1, "asymmetry": 0.42, "Vzz_axis": "at 46° to its shortest bond (to S)"}, "Sb3": {"isomer_shift_mm_per_s": -5.3, "quadrupole_coupling_mm_per_s": 9.81, "Vzz_1e21_V_per_m2": -22.4, "asymmetry": 0.39, "Vzz_axis": "at 38° to its shortest bond (to S)"}}, "mean_isomer_shift_mm_per_s": -5.03}, "structure": {"cell": {"a": 7.247, "b": 15.568, "c": 8.985, "beta": 113.73}, "sites": [["Tl", "4e", 0.0096, 0.231, 0.0373], ["Sb", "4e", -0.0018, 0.0062, 0.2817], ["Sb", "4e", 0.4742, 0.5957, 0.1098], ["Sb", "4e", 0.4962, 0.1311, 0.9321], ["S", "4e", 0.2221, 0.0615, 0.6071], ["S", "4e", 0.2181, 0.6264, 0.8348], ["S", "4e", 0.2496, 0.053, 0.0041], ["S", "4e", 0.2943, 0.661, 0.2609], ["S", "4e", 0.3149, 0.2288, 0.3891]], "relaxed_in": "r²SCAN+rVV10", "starting_structure": "a measured one from the Crystallography Open Database"}, "ground_state": {"method": "r²SCAN+rVV10", "program": "dft", "energy_above_hull_meV_per_atom": 0, "magnetic_order": "none"}, "notes_on_the_results": {"notes": ["By Löwdin's projections, Sb1's valence shell holds 1.82 s and 2.42 p electrons, of which the p orbital along the axis of Vzz holds 0.93 electrons, and the two across it 0.75 each on average; Sb2's valence shell holds 1.80 s and 2.46 p electrons, of which the p orbital along the axis of Vzz holds 0.97 electrons, and the two across it 0.74 each on average; Sb3's valence shell holds 1.82 s and 2.39 p electrons, of which the p orbital along the axis of Vzz holds 0.92 electrons, and the two across it 0.73 each on average. These counts move charge from anions to cations, so they compare only between sites with like neighbours, and to about 0.03 electron. In our tests such counts followed large changes of a gradient, but not always those of about 10%. In a few test crystals an s electron was worth about −19 mm/s of shift, and a p electron +1."]}, "run_times": {"this_property": ["r²SCAN+rVV10 single point with electric field gradients (36 atoms, 48 k-points): 35 s on 16 vCPUs (AMD EPYC).", "r²SCAN+rVV10 single point (36 atoms, 48 k-points): 57 s on 16 vCPUs (AMD EPYC).", "Together these used 25 vCPU-minutes."]}}